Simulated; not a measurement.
{"formula": "CaTe", "space_group": "Fm-3m", "property": "the elastic constants, and the bulk, shear and Young's moduli", "method": {"name": "small strains, starting from the crystal as relaxed in BLYP", "program": "our DFT code", "run_in": "BLYP", "as_run": ["Our DFT code strained the relaxed crystal, in BLYP."], "in_general": "The cell is strained slightly along each independent direction, its atoms are relaxed, and the elastic constants are read from the stresses, in the ground state's own method and magnetic order. The moduli are Hill's means for a dense polycrystal at 0 K. They say how a perfect crystal gives at first, and nothing of when it yields or breaks. Our DFT code, VASP or ABINIT gives the forces and stresses, and our own scripts fit the constants to them. Outside our DFT code they also relax the atoms, and they correct VASP's stress for its cutoff."}, "notes": ["Our DFT code strained the relaxed crystal, in BLYP."], "values": {"bulk_modulus_in_GPa": 34, "shear_modulus_in_GPa": 22, "Young's_modulus_in_GPa": 55}, "structure": {"cell": {"a": 6.497}, "sites": [["Ca", "4a", 0, 0, 0], ["Te", "4b", 0.5, 0.5, 0.5]], "relaxed_in": "BLYP", "starting_structure": "a measured one from the Crystallography Open Database"}, "notes_on_the_results": {"notes": ["Elastic constants in GPa (atoms relaxed under strains of about 1%): C₁₁ = 70.7, C₁₂ = 15.5, C₄₄ = 19.5.", "A polycrystal, by Hill's mean: bulk modulus 33.9 GPa, shear modulus 22.4 GPa, Young's modulus 55.1 GPa, Poisson's ratio 0.23."]}, "run_times": {"this_calculation": ["Our DFT code, BLYP relaxation in a fixed cell for the elastic constants, 2 runs (2 atoms, 7×7×7 k-mesh, 1 step): 2 s each on 4 vCPUs (AMD EPYC)."]}}